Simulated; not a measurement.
{"formula": "C8H8O6Zn", "space_group": "C2/c", "property": "band gap under pressure", "method": {"name": "r²SCAN+rVV10, from cells of slightly less and more volume with the shape and atoms relaxed, at 0 K", "program": "dft", "known_error": "In our tests of r²SCAN on nine mostly stiff crystals without moments, the gap's dE/d ln V was on average 1.0 eV from the measured one and its dE/dP 7 meV per GPa, though a soft crystal's error per GPa can be many times that."}, "notes": ["Its molecules, chains or layers are only weakly bound to one another, so the modulus, and any slope per GPa, is rough.", "The remaining notes are on the crystal's structure and ground state.", "The gap in r²SCAN+rVV10 is typically 20 to 30% too narrow, by our tests."], "structure": {"cell": {"a": 14.663, "b": 4.924, "c": 12.029, "beta": 103.43}, "sites": [["Zn", "4e", 0, 0.0371, 0.25], ["H", "8f", 0.0578, 0.2427, 0.5846], ["H", "8f", 0.0807, 0.4061, 0.7047], ["H", "8f", 0.1103, 0.3222, 0.0785], ["H", "8f", 0.2323, -0.0036, 0.1718], ["C", "8f", 0.1105, 0.3597, 0.3955], ["C", "8f", 0.1726, 0.2951, 0.0462], ["C", "8f", 0.1822, 0.4376, 0.9492], ["C", "8f", 0.2403, 0.1093, 0.0973], ["O", "8f", 0.0575, 0.2349, 0.6672], ["O", "8f", 0.0562, 0.2512, 0.4485], ["O", "8f", 0.1059, 0.2991, 0.2903]], "relaxed_in": "r²SCAN+rVV10", "starting_structure": "a measured one from the Crystallography Open Database"}, "values": {"gap_slope_with_pressure_meV_per_GPa": -56.7, "gap_slope_with_log_volume_eV": 1.6, "least_direct_gap_slope_with_log_volume_eV": 1.6, "hydrostatic_bulk_modulus_GPa": 28.2}, "ground_state": {"method": "r²SCAN+rVV10", "program": "dft", "energy_above_hull_meV_per_atom": 126, "band_gap_eV": 3.7, "magnetic_order": "none"}, "notes_on_the_results": {"notes": ["With 2% less and more volume (steps of 0.02 in ln V), and the shape and atoms relaxed, the pressure changes by +0.60 and −0.53 GPa, which is a bulk modulus of 28.2 GPa. Each 1% of volume changes a by 0.50%, b by 0.14% and c by 0.32%, and the angles too.", "The r²SCAN+rVV10 gap changes by −35 meV when squeezed and by +29 meV when stretched, so dE/d ln V is 1.60 eV and dE/dP is −56.7 meV per GPa.", "The gap stays direct, so the least direct gap has nearly the same slope."]}, "run_times": {"this_property": ["r²SCAN+rVV10 relaxation in a fixed cell, 9 runs (46 atoms, 108 k-points): from 17 s (1 step) to 59 s (8 steps) on 16 vCPUs (AMD EPYC), summing to 5.5 min.", "r²SCAN+rVV10 single point with band energies, 3 runs (46 atoms, 24 k-points, bands at 27 k-points): 9 to 11 s each on 16 vCPUs (AMD EPYC), summing to 30 s.", "Together these used 96 vCPU-minutes."]}}